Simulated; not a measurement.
{"formula": "La2ScSn", "space_group": "P4/mmm", "property": "plasma frequency and Fermi velocity", "method": {"name": "r²SCAN", "program": "The DFT code and BoltzTraP2 26.3.1", "known_error": "In our tests on 28 metals, its plasma frequencies missed the measured ones by 13% in the median and were mostly too high, most of all in the magnets Fe and FeSn, at 1.7 and 2.6 times the measured."}, "notes": ["BoltzTraP2 interpolated the bands from 1470 irreducible k-points. The sums over the Fermi surface are at 300 K, without spin–orbit coupling. The plasma frequency is Drude's, unscreened. All electrons are taken to have one mean free path λ, which isn't calculated. Correlations that make electrons heavier are left out.", "These are the figures of the magnetic order that is given, and can change much with that order."], "caution": "The crystal's structure or ground state is in some doubt; see the notes after the results.", "values": {"plasma_frequency_eV": 2.88, "rms_fermi_velocity_1e5_m_per_s": 2.66, "resistivity_times_mean_free_path_1e-16_ohm_m2": 17.2, "lowest_plasma_frequency_eV": 2.31, "highest_plasma_frequency_eV": 3.13, "resistivity_times_mean_free_path_along_best_axis_1e-16_ohm_m2": 14.6, "resistivity_times_mean_free_path_along_worst_axis_1e-16_ohm_m2": 26.7}, "structure": {"cell": {"a": 4.823, "c": 5.022}, "sites": [["La", "2e", 0, 0.5, 0.5], ["Sc", "1a", 0, 0, 0], ["Sn", "1c", 0.5, 0.5, 0]], "relaxed_in": "r²SCAN", "starting_structure": "a calculated one from the Alexandria database"}, "ground_state": {"method": "r²SCAN", "program": "dft", "energy_above_hull_meV_per_atom": 113, "magnetic_order": "antiferromagnetic", "kind_of_order_is_decided_in_this_method": false}, "notes_on_the_results": {"notes": ["The plasma frequency is 3.13 eV in the ab plane and 2.31 along c, with a root mean square of 2.88. On their own k-mesh, these sums have 1.31 states per eV and atom at the Fermi level.", "The resistivity times λ is 14.6 × 10⁻¹⁶ Ω m² in the ab plane and 26.7 along c, with a harmonic mean of 17.2.", "The remaining notes are on the crystal's structure and ground state.", "The magnetic order is undecided, since the lowest states are too close to rank with confidence. DFT often gives a metal weak moments that the real one lacks, so this one's may not be real."]}, "run_times": {"this_property": ["r²SCAN single point with band energies, 10 runs (8 atoms, 968 k-points, spin-polarised): from 33 s (bands at 40 k-points) to 91 s (bands at 105 k-points) on 16 vCPUs, summing to 9.1 min.", "BoltzTraP2, band interpolation and Boltzmann transport, 5 runs (8 atoms, 18 bands): from 4 s (40 irreducible k-points) to 29 s (1,470 irreducible k-points) on 4 vCPUs (AMD EPYC), summing to 53 s.", "Together these used 2.5 vCPU-hours."]}}